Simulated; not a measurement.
{"formula": "V3RuIr2", "space_group": "P4/mmm", "property": "relaxed structure and formation energy", "method": {"name": "r²SCAN", "program": "dft", "known_error": "On magnetic metals in our tests, it missed measured formation enthalpies by 0.08 eV per atom and volumes by 2% on average. Its competing phases and elements may have used any of our builds. Put on one zero, their energies agreed within 0.13 meV per atom in nine of ten, but about one magnetic run in fifty ended in another state."}, "notes": ["A learned potential took the relaxation's first steps, and DFT finished it. No distortion of lower symmetry was looked for, except any that an order of spins or orbitals brings, so the crystal may be unstable against one.", "The values with spin–orbit coupling rest on a further run, with no atom moved and the spins started along c. All the others leave it out.", "The hull is built from a list of measured and predicted phases of these elements, in the same method. Most of those were relaxed by a learned potential and then loosely by DFT, which in a few left the potential's cell as it was.", "In our tests the cohesive energies of 22 transition metals missed by 0.4 eV per atom on average, and a compound carries its elements' errors in proportion.", "The states at the Fermi level are averaged over about 0.1 eV.", "A label such as V1 counts that element's sites, in the structure's order.", "The formation energy is relative to bcc V, hcp Ru and fcc Ir.", "Our list of phases has no other structure of this formula, so none was compared.", "r²SCAN can give a metal moments that are too large, or that the real one lacks, and can choose the wrong order."], "values": {"formation_energy_eV_per_atom": -0.429, "energy_above_hull_meV_per_atom": 86, "cohesive_energy_eV_per_atom": 6.19, "band_gap_eV": 0.0, "states_at_fermi_level_per_eV_per_atom": 0.86, "unenhanced_sommerfeld_coefficient_mJ_per_K2_per_mol_of_atoms": 2.03, "density_g_per_cm3": 12.94, "volume_Å3_per_atom": 13.65, "magnetic_order": "antiferromagnetic", "kind_of_order_is_decided_in_this_method": true, "net_moment_μB_per_formula_unit": 0.0, "formation_energy_with_spin_orbit_eV_per_atom": -0.429, "band_gap_with_spin_orbit_eV": 0.0, "states_at_fermi_level_with_spin_orbit_per_eV_per_atom": 0.84, "dimensions_of_bonding": 3, "is_polar": false, "nearest_neighbours_Å": {"V–Ru": 2.6, "V–Ir": 2.64}, "neighbours": {"V1": "8 Ir at 2.68 Å and 4 V at 2.79 Å [cuboctahedron]", "V2": "4 Ru at 2.60 Å, 4 Ir at 2.64 Å and 4 V at 2.79 Å [cuboctahedron]", "Ru": "8 V at 2.60 Å and 4 Ru at 2.79 Å [cuboctahedron]", "Ir": "8 V (4 at 2.64 and 4 at 2.68 Å) and 4 Ir at 2.79 Å [cuboctahedron]"}, "shortest_distances_of_other_pairs_Å": {"Ru–Ir": 3.45}, "lowest_mixture_of_other_formulas": [{"formula": "VIr", "space_group": "Cmmm", "share_of_atoms": 0.6, "formation_energy_eV_per_atom": -0.605, "structure_is_from": "the Materials Project"}, {"formula": "V3Ru5", "space_group": "Pbam", "share_of_atoms": 0.267, "formation_energy_eV_per_atom": -0.29, "structure_is_by_analogy": true}, {"formula": "V3Ir", "space_group": "Pm-3n", "share_of_atoms": 0.133, "formation_energy_eV_per_atom": -0.563, "structure_is_from": "the Materials Project"}], "energy_above_that_mixture_meV_per_atom": 86}, "structure": {"cell": {"a": 2.789, "c": 10.53}, "sites": [["V", "1a", 0, 0, 0], ["V", "2g", 0, 0, 0.3393], ["Ru", "1d", 0.5, 0.5, 0.5], ["Ir", "2h", 0.5, 0.5, 0.1722]], "relaxed_in": "r²SCAN", "before_relaxation": {"source": "a calculated one from the Alexandria database", "space_group": "P4/mmm", "cell": {"a": 2.776, "c": 10.811}, "sites": [["V", "1a", 0, 0, 0], ["V", "2g", 0, 0, 0.3377], ["Ru", "1d", 0.5, 0.5, 0.5], ["Ir", "2h", 0.5, 0.5, 0.1708]]}}, "run_times": {"relaxation_and_ground_state": ["The learned potential PET-OMat, first guess at the structure, which DFT may not use (6 atoms): 8 s on 4 vCPUs (Intel Xeon).", "r²SCAN single point, 14 runs: from 8 s (6 atoms, 588 k-points, light settings) to 34 s (12 atoms, 288 k-points, spin-polarised, light settings) on 4 vCPUs, summing to 4.1 min.", "r²SCAN single point, 5 runs (spin-polarised): from 15 s (12 atoms, 288 k-points, light settings) to 59 s (24 atoms, 256 k-points, light settings) on 16 vCPUs (AMD EPYC), summing to 2.1 min.", "r²SCAN relaxation, 12 runs (spin-polarised): from 8 s (6 atoms, 484 k-points, 2 steps) to 27 s (12 atoms, 648 k-points, 4 steps) on 16 vCPUs (AMD EPYC), summing to 3.2 min.", "r²SCAN single point, 4 runs (12 atoms, spin-polarised, light settings): from 3.4 min to 4.3 min (both of those: 288 k-points) on 4 vCPUs, summing to 16 min.", "r²SCAN single point, 2 runs (12 atoms, 300 k-points, spin-polarised, light settings): 23 s to 2.1 min each on 16 vCPUs (AMD EPYC).", "r²SCAN single point with band energies (6 atoms, 1,296 k-points, bands at 255 k-points, spin-polarised): 22 s on 16 vCPUs (AMD EPYC).", "r²SCAN single point with density of states (6 atoms, 363 k-points, 2,904-point k-mesh for the density of states, spin-polarised): 17 s on 16 vCPUs (AMD EPYC).", "r²SCAN+SOC single point with density of states (6 atoms, 363 k-points, 2,904-point k-mesh for the density of states): 31 s on 16 vCPUs (AMD EPYC).", "Together these used 3.7 vCPU-hours."]}}